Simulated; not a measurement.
{"formula": "TaVO4", "space_group": "C2/m", "property": "magnetocrystalline anisotropy and orbital moments", "method": {"name": "r²SCAN with spin–orbit coupling, in the projected form, by second variation", "program": "dft", "known_error": "Our tests hardly cover such a crystal, and so don't give its error. r²SCAN has no unique form for spins that can tilt. On 60 random magnets with small cells, in the DFT code but with older PAW data and coarser k-meshes, the spin–orbit part in its multicollinear form, which we trust less, differed from the projected form's by a median of 21%, and had the other sign for 6. In the projected form, second variation came within 10% of self-consistent runs for 56 of the 58 of those that had both."}, "notes": ["These values belong to the calculated collinear order, which may well not be the real one, and another order would have others.", "In the calculated order, spins are opposed in half of the V–V pairs at 3.13 Å and in all at 3.84 Å. The real crystal's pattern can be another.", "Spin–orbit coupling is added to the collinear state by second variation. In r²SCAN the spin moments within atomic spheres are V ±1.44 μB. This calculation leaves out the U, so its moments and gap differ from the ground state's. Without spin–orbit coupling, and on a rough k-mesh, the gap is about 1.0 eV.", "With so heavy an element, second variation can be a third off a self-consistent result.", "The anisotropy is for 0 K, and includes the dipolar energy. We haven't tested the orbital moments against measurements.", "The remaining notes are on the crystal's structure and ground state.", "In our tests on oxides, the gap in r²SCAN with a U missed measured ones by 0.5 eV on average, and was about as often too wide as too narrow.", "r²SCAN+U can choose the wrong magnetic order, or give one to a crystal that really has none."], "caution": "Some of these results are doubtful; see the notes after them.", "values": {"anisotropy_constant_MJ_per_m3": 0.08, "anisotropy_energy_meV_per_magnetic_atom": 0.038, "easy_axis": "[−0.32 −0.21 1]", "hard_axis": "[0.69 0.04 1]", "direction_is_clear_of_the_known_error": false, "orbital_moments_μB": {"spins along [−0.32 −0.21 1]": {"Ta": -0.005, "V": -0.042}, "spins along [−0.02 1 0.03]": {"Ta": -0.006, "V": -0.048}}}, "structure": {"cell": {"a": 12.602, "b": 3.835, "c": 6.67, "beta": 107.69}, "sites": [["Ta", "4i", 0.1034, 0, 0.224], ["V", "4i", 0.1994, 0, 0.8089], ["O", "4i", 0.0541, 0, 0.8663], ["O", "4i", 0.1397, 0, 0.5094], ["O", "4i", 0.255, 0, 0.1427], ["O", "4i", 0.3657, 0, 0.7973]], "relaxed_in": "r²SCAN+U (U = 1 eV on V)", "starting_structure": "a calculated one from the Alexandria database"}, "ground_state": {"method": "r²SCAN+U", "program": "dft", "energy_above_hull_meV_per_atom": 19, "magnetic_order": "antiferromagnetic", "kind_of_order_is_decided_in_this_method": false}, "notes_on_the_results": {"notes": ["These values may be far off, even in sign, since it is an insulator whose V has 2 of one spin's d orbitals, and none of the other's, over 80% full.", "The easiest direction comes out as [−0.32 −0.21 1]. Spins along [−0.02 1 0.03] cost 0.0382 meV per magnetic atom more, and along [0.69 0.04 1], the hardest, 0.2047. The barrier between the first two is K = 0.080 MJ/m³. K is less than semilocal functionals usually miss by in an insulator, so which direction is easier isn't settled. The order has less symmetry than the crystal, and this is for the domain whose spins are reversed by the shortest step along [110] and kept by that along [1 −1 0].", "In meV per magnetic atom, the energy along [−0.02 1 0.03] less that along [−0.32 −0.21 1] is made of +0.0254 from spin–orbit coupling in second variation and +0.0129 from the dipolar fields between the atoms (without a sample's shape). Half the change in each element's spin–orbit energy is Ta −0.0203, V +0.0423, O +0.0020. That splits what two elements cause together equally between them, and would add up to the first part if second order were exact.", "Orbital moments are means over a site's atoms, projected on orthogonalised (Löwdin) atomic orbitals, in second variation, and positive where parallel to the atom's spin.", "The dipolar part is summed over the spin density of the run without spin–orbit coupling. It leaves out each atom's field on itself, taking an atom to be all the points that lie nearest to it. With touching spheres as the atoms, it would be +0.0150 meV per magnetic atom, in place of +0.0129.", "In its projected form, r²SCAN sees the spin density only along the direction that is being tested, so a tilt of the spins away from that direction has no exchange field.", "The finest k-mesh has 288 points, with a smearing of 0.05 eV. The directions are compared by their free energies at that smearing. The PAW data and the cutoff, of 594 eV, are the defaults of the DFT code.", "The remaining notes are on the crystal's structure and ground state.", "The crystal lies 19 meV per atom above another structure of this formula, one from the Materials Project in space group I4_1md."]}, "run_times": {"this_property": ["r²SCAN single point (24 atoms, 36 k-points, spin-polarised): 38 s on 4 vCPUs (Intel Xeon).", "NumPy and SciPy, dipolar sum over the spin density: 18 s on 4 vCPUs (Intel Xeon).", "r²SCAN single point with force-theorem magnetic anisotropy, continued from the converged state (24 atoms, 36 k-points, 288-point k-mesh for the non-self-consistent bands, spin-polarised): 11 min on 4 vCPUs (Intel Xeon).", "Together these used 48 vCPU-minutes."]}}